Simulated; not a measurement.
{"formula": "ScAuSn", "space_group": "F-43m", "property": "orbital make-up of the electronic states", "method": {"name": "r²SCAN, with Löwdin's projections of the states", "program": "our DFT code", "known_error": "In our tests on 61 crystals, our DFT code and VASP agreed within 0.05 eV on a centre and 1 point on a share nine times in ten, but another choice of orbitals often changes a share by 10 to 60% of itself, and typically moves a centre by 0.1 eV, or by 0.3 for an early metal's d and 0.7 for a metal's p."}, "notes": ["Our DFT code projects the states on free atoms' orbitals, made orthogonal by Löwdin's method, and our own script averages over energy, so counts and shares are approximate.", "A shell's centre is the mean energy of the middle 80% of its filled states, over all its element's atoms, and its marks are the means around their 10% and 90% points. Its count includes its share of the bonds, so a formally empty shell has one too.", "Energies are from the valence-band top, and states are counted down to −12 eV, or −17 for Sc 3d, Sn 5s and Sn 5p. A shell may have gaps between its marks, so its centre is a mean and needn't be a level. Weight in a distant band can pull a mark far out, and the centre too.", "The shares of the highest filled and the lowest empty state are means over any states that are degenerate with them. Those within 0.3 eV can differ, since a flatter band nearby can outweigh that state.", "The rest of the states lies in shells that aren't named, such as most elements' outer s, or in no orbital, as between the atoms. Most metals' empty p shells aren't projected on, so their neighbours' counts and shares take in part of that weight.", "The d shell of Sc is wide enough to take in part of the neighbours' states, so its weight in the filled states can be too high.", "These states are calculated without spin–orbit coupling, which would split Au 5d and Sn 5p, and could mix or swap the make-up of the band edges.", "The remaining notes are on the crystal's structure and ground state.", "In an intermetallic compound, boride, carbide or silicide of a transition metal, the gap in r²SCAN can be too wide as well as too narrow.", "With spin–orbit coupling a gap in r²SCAN is usually too narrow, so it needn't be nearer the real one than the gap without."], "values": {"filled_shells": {"Sc 3d": {"electrons_per_atom": 1.8, "centre_eV": -2.39, "lower_mark_eV": -6.5, "upper_mark_eV": -0.6}, "Au 5d": {"electrons_per_atom": 9.5, "centre_eV": -5.76, "lower_mark_eV": -6.4, "upper_mark_eV": -4.9}, "Sn 5s": {"electrons_per_atom": 1.5, "centre_eV": -7.86, "lower_mark_eV": -9.5, "upper_mark_eV": -3.6}, "Sn 5p": {"electrons_per_atom": 3.3, "centre_eV": -2.91, "lower_mark_eV": -6.2, "upper_mark_eV": -1.0}}, "shares_within_0.3_eV_of_the_valence_band_top_percent": {"Sc 3d": 72, "Sn 5p": 16, "Au 5d": 1, "the rest": 10}, "shares_within_0.3_eV_of_the_conduction_band_bottom_percent": {"Sc 3d": 61, "Sn 5p": 23, "Au 5d": 10, "the rest": 6}, "shares_of_the_highest_filled_state_percent": {"Sc 3d": 83, "Sn 5p": 6, "the rest": 11}, "shares_of_the_lowest_empty_state_percent": {"Sc 3d": 59, "Sn 5p": 25, "Au 5d": 11, "the rest": 5}}, "structure": {"cell": {"a": 6.464}, "sites": [["Sc", "4a", 0, 0, 0], ["Au", "4c", 0.25, 0.25, 0.25], ["Sn", "4b", 0.5, 0.5, 0.5]], "relaxed_in": "r²SCAN", "starting_structure": "a measured one from the Crystallography Open Database"}, "ground_state": {"method": "r²SCAN", "program": "our DFT code", "energy_above_hull_meV_per_atom": 0, "magnetic_order": "none"}, "run_times": {"this_property": ["Our DFT code, r²SCAN single point with density of states (3 atoms, 8×8×8 k-mesh, 15×15×15 k-mesh for the density of states): 11 s on 4 vCPUs (Intel Xeon)."]}}